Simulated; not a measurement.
{"formula": "AmSb", "space_group": "Fm-3m", "property": "plasma frequency and Fermi velocity", "method": {"name": "r²SCAN+rVV10", "program": "The DFT code and BoltzTraP2 26.3.1", "known_error": "In our tests on 28 metals, its plasma frequencies missed the measured ones by 13% in the median and were mostly too high, most of all in the magnets Fe and FeSn, at 1.7 and 2.6 times the measured."}, "notes": ["BoltzTraP2 interpolated the bands from 169 irreducible k-points. The sums over the Fermi surface are at 300 K, without spin–orbit coupling, averaged over magnetic domains. The plasma frequency is Drude's, unscreened. All electrons are taken to have one mean free path λ, which isn't calculated. Correlations that make electrons heavier are left out.", "In reality an actinide's 5f bands are much changed by spin–orbit coupling and by correlation, which are left out, so these figures are only a rough guide wherever those bands reach the Fermi level.", "These are the figures of the magnetic order that is given, and can change much with that order.", "The remaining notes are on the crystal's structure and ground state.", "Nearly all the compounds of Am from which the hull is built are copies of like elements' compounds, so a missing competing phase is likelier than usual.", "A partly filled 5f shell has several states in r²SCAN, and a calculation can end in one that is up to 0.1 eV per atom above the lowest, with another gap and another ranking of the magnetic orders. In our tests, r²SCAN's volumes for metals with moments on americium ran from 4 to 15% too large. In our tests against measurement, r²SCAN bound trivalent americium too weakly, by about 0.8 eV for each Am atom, and tetravalent by 0.4. So it can make americium divalent where it really isn't.", "The ground state's moments on americium are the spins alone, without the orbital moments that spin–orbit coupling brings. In trivalent americium, the usual kind, the orbital moment cancels the spin, so americium may really have no moment.", "DFT can miss strong correlation in the 5f bands of americium, so the real states at the Fermi level may be quite different.", "r²SCAN+rVV10 can give a metal moments that are too large, or that the real one lacks, and can choose the wrong order."], "caution": "The crystal's structure or ground state is in some doubt; see the notes after the results.", "values": {"plasma_frequency_eV": 3.57, "rms_fermi_velocity_1e5_m_per_s": 3.63, "resistivity_times_mean_free_path_1e-16_ohm_m2": 14.8}, "structure": {"cell": {"a": 6.341}, "sites": [["Am", "4a", 0, 0, 0], ["Sb", "4b", 0.5, 0.5, 0.5]], "relaxed_in": "r²SCAN+rVV10", "starting_structure": "a measured one from the Crystallography Open Database"}, "ground_state": {"method": "r²SCAN+rVV10", "program": "dft", "energy_above_hull_meV_per_atom": 42, "magnetic_order": "antiferromagnetic"}, "notes_on_the_results": {"notes": ["On their own k-mesh, these sums have 1.18 states per eV and atom at the Fermi level.", "The remaining notes are on the crystal's structure and ground state.", "In its magnetic order, a distortion strains the crystal by up to 1.1%, which is averaged out in the structure that is given.", "Spin–orbit coupling takes the ground state's density of states at the Fermi level from 1.18 to 1.74 per eV per atom. So large a change may come from a sharp peak, and is then unreliable."]}, "run_times": {"this_property": ["r²SCAN+rVV10 single point with band energies, 3 runs (4 atoms, 1,728 k-points, spin-polarised): from 18 s (bands at 88 k-points) to 33 s (bands at 320 k-points) on 16 vCPUs (AMD EPYC), summing to 70 s.", "BoltzTraP2, band interpolation and Boltzmann transport, 2 runs (4 atoms, 10 bands): 5 s (88 irreducible k-points) and 6 s (169 irreducible k-points) on 4 vCPUs (AMD EPYC).", "Together these used 19 vCPU-minutes."]}}